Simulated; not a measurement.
{"formula": "NbCoNiB2", "space_group": "I-4m2", "property": "electric field gradients and quadrupole couplings", "method": {"name": "r²SCAN", "program": "our DFT code", "known_error": "In our tests on 74 crystals, 83 quadrupole couplings of various elements lay typically 10% from the measured ones, and within 25% four times in five, though small ones can be far off."}, "notes": ["The gradients are for atoms at rest. Vzz is the tensor's principal value of largest size. A coupling is the size of eQVzz/h, for the isotope's tabulated quadrupole moment Q (Stone, IAEA, INDC(NDS)-0833, 2021).", "The gradient at Ni is less sure than the known error says. In our repeats of gradients over 0.3 × 10²¹ V/m² that passed our other checks, our DFT code's and VASP's sizes differed by over a quarter at 17 of 48 sites of Ni and 12 of 44 of Ir, against 4% of all others.", "The remaining notes are on the crystal's structure and ground state.", "r²SCAN puts the magnetic metals Cr, Fe and Co too low in energy beside many of their compounds, so one that has been made can seem unstable, most of all where that element is among its competing phases."], "caution": "Some of these results are doubtful; see the notes after them.", "structure": {"cell": {"a": 3.333, "c": 8.621}, "sites": [["Nb", "2a", 0, 0, 0], ["Co", "2c", 0, 0.5, 0.25], ["Ni", "2d", 0, 0.5, 0.75], ["B", "4e", 0, 0, 0.3951]], "relaxed_in": "r²SCAN", "starting_structure": "a calculated one from the Open Quantum Materials Database"}, "values": {"sites": {"Nb": {"Vzz_1e21_V_per_m2": -4.15, "asymmetry": 0.0, "isotope": "93Nb", "quadrupole_coupling_size_MHz": 32.1, "highest_NQR_line_MHz": 5.35}, "Co": {"Vzz_1e21_V_per_m2": -0.02}, "Ni": {"Vzz_1e21_V_per_m2": 1.8, "asymmetry": 0.0, "isotope": "61Ni", "quadrupole_coupling_size_MHz": 7.04, "highest_NQR_line_MHz": 3.52}, "B": {"Vzz_1e21_V_per_m2": 0.16, "asymmetry": 0.29, "Vzz_axis": "at right angles to c", "isotope": "11B", "quadrupole_coupling_size_MHz": 0.162, "highest_NQR_line_MHz": 0.082}}}, "ground_state": {"method": "r²SCAN", "program": "our DFT code", "energy_above_hull_meV_per_atom": 18, "magnetic_order": "none"}, "notes_on_the_results": {"notes": ["By Löwdin's projections, B's p orbital along the axis of Vzz holds 0.94 electrons, and the two across it 0.94 each on average. These counts move charge from anions to cations, so they compare only between sites with like neighbours, and to about 0.03 electron. In our tests an imbalance of under 0.2 electron followed the gradient poorly.", "At Nb, Co and Ni, a coarser mesh of k-points may change the gradient by up to a quarter, or by 0.04 × 10²¹ V/m² where it is small.", "At Co the asymmetry comes out as 0.00, and 59Co's coupling and highest NQR line as 0.194 and 0.042 MHz. Only Vzz is given as a value, and it shows only that the gradient is near zero, since in a metal so small a one may be mostly the k-mesh's noise."]}, "run_times": {"this_property": ["Our DFT code, r²SCAN single point with electric field gradients, 2 runs (5 atoms): 24 s (4,000 k-points) and 43 s (9,000 k-points) on 4 vCPUs (AMD EPYC).", "Our DFT code, r²SCAN single point (5 atoms, 1,944 k-points): 16 s on 4 vCPUs (AMD EPYC).", "Together these used 5.5 vCPU-minutes."]}}